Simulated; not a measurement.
{"series": "The hops that limit the travel of guests between the sites in diamond, at the charge +2", "what_changes": "the guest", "about": "These values are gathered from the members' own records, and the series may have further members that aren't given here. A pair of members is compared in the methods that have both. The methods disagree on it if two put it in opposite orders, each by more than any stated margin, and it's otherwise too close to tell if one is within that margin. Signs are counted likewise. A percentage is null where the mean size is within the margin. Agreement between methods doesn't show that they're right.", "quantities": [{"quantity": "the migration volume, in Å³", "methods_and_checks": ["Plane-wave PAW DFT, from supercells' stresses, with each method on its own lattice. This kind missed its check against measurements. The main methods missed five measured migration volumes, all small, by 93% of their mean size on average. Only one was in a host with a gap, germanium, where r²SCAN has the right sign but over twice the size. No saddle's anisotropy was checked. A migration volume can depend on the supercell's size, mostly in oxides and Ge. In r²SCAN a larger supercell changed 13 of 77 migration volumes by over 10% and 0.5 Å³, with a median of 19% among those. Ten of them were among the 32 in oxides, and two among the five in Ge."], "members": [{"member": "an interstitial Be", "r²SCAN": 1.3, "HSE06": 1.3, "PBEsol": 1.3}, {"member": "an interstitial Ge", "note": "The atom that moves most is C. In its lowest form the added Ge has taken a site of C, and the lattice nearby has made room for the C that it ousted.", "r²SCAN": -0.6, "HSE06": -0.7, "PBEsol": -0.5}, {"member": "an interstitial Mg", "r²SCAN": 1.4, "HSE06": 1.3, "PBEsol": 1.3}, {"member": "an interstitial Zn", "r²SCAN": 1.3, "HSE06": 1.1, "PBEsol": 1.3}], "agreement": {"margin": 0.7, "all methods": {"on_each_member's_sign": {"agree": 3, "disagree": 0, "too_close_to_tell": 1}, "on_each_pair's_order": {"agree": 3, "disagree": 0, "too_close_to_tell": 3}}, "HSE06 against r²SCAN": {"on_each_member's_sign": {"agree": 3, "disagree": 0, "too_close_to_tell": 1}, "on_each_pair's_order": {"agree": 3, "disagree": 0, "too_close_to_tell": 3}, "mean_difference": -0.1, "mean_absolute_difference_as_percent_of_the_mean_size": 8.7, "mean_absolute_difference_in_changes_between_members_as_percent_of_their_mean_size": 10.0}, "PBEsol against r²SCAN": {"on_each_member's_sign": {"agree": 3, "disagree": 0, "too_close_to_tell": 1}, "on_each_pair's_order": {"agree": 3, "disagree": 0, "too_close_to_tell": 3}, "mean_difference": 0.0, "mean_absolute_difference_as_percent_of_the_mean_size": 4.3, "mean_absolute_difference_in_changes_between_members_as_percent_of_their_mean_size": 10.0}}}]}